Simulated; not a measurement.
{"film": "amorphous Ga–Zn oxide (Ga:Zn = 2:1)", "defect": "one H in an oxygen vacancy", "method": "Plane-wave PAW DFT in VASP 6.6.1, with the potentials In_d, Ga_d_GW, Zn, O and H, at 450 eV, in a periodic amorphous cell of about 72 metal atoms, made self-consistent at the one k-point (¼, ¼, ¼). Each run begins with a rough one in PBEsol, which in a charged cell gives a BRMIX warning, as it starts from neutral atoms. Every run is a single point at a structure that r²SCAN relaxed in our DFT code, in a cell that a learned potential had quenched. A defect's structure is a minimum from a search about one site. It needn't be the lowest there, nor its charge the stable one. The cell has one defect for about 100 O, and a uniform background cancels any charge. Its O are matched to the perfect film's by the least movement, which also names any vacant site, and a distance from the defect is from the nearest of that site and its H. r²SCAN and LAK are meta-GGAs, and HSE06 is a screened hybrid. A quadrupole coupling, as NMR sees it, is C_Q = eQV_zz/h, where V_zz is the largest principal value in size of the electric field gradient at the nucleus, with the atoms at rest and no spin. η is that tensor's asymmetry, from 0 to 1, and near 1 the sign of C_Q means little. Q is 2.85783 for ²H, −25.58 for ¹⁷O, 772 for ¹¹⁵In, 107 for ⁷¹Ga and 122 for ⁶⁷Zn, in mb (Pyykkö, Mol. Phys. 116, 1328, 2018), the last good to 8%. The cores are frozen, so their polarisation is left out. The atoms described are any H, any hydroxyl's O, the nearest metal to any H on metal and, where electrons are trapped, the nearby metal or pair of metals whose spheres gain most s electrons in r²SCAN. Beside an H, those must also match the metals that hold the electrons in our DFT code. If that leaves no O or no metal, the most changed one is added, which is that within 4 Å whose 1s level the defect moves most, up or down. In, Ga and Zn count as bonded to O within 2.65, 2.35 and 2.5 Å, and to H within 2.45, 2.2 and 2.25, and H to O within 1.3.", "film's_making": "The film is modelled by 8 cubic, periodic and stoichiometric cells of 168 atoms, with no surface and no hydrogen of their own. A learned potential cooled each from a melt, at 10 K/ps from 1,900 to 700 K, at no pressure. r²SCAN relaxed the cells to zero pressure, though a cube keeps a shear stress of about 1 GPa, and aged them: it put a vacancy (neutral, and +2) or a proton at each O, or a hydride beside each metal atom, relaxed, undid that and relaxed again, and kept any form that was over 0.04 eV lower with no O–O or metal–metal bond. A wider search can still find lower ones. A sputtered or ALD film isn't made so, and its structure may differ.", "known_errors": "Against PySCF's r²SCAN with all electrons in 11 small molecules, the gradients at In, Ga and Zn were on average 10 to 12% too small with the usual potentials, and 2 to 4% with semicore ones, which free the next s and p shells. With either they were about 4% too small at O, and 3% too large at H. In four cells of amorphous InGaZnO₄, semicore potentials raised In's by 10%, Ga's by 9% and Zn's by 4%. No value here is corrected for that. In five defects' cells with the usual potentials, a cutoff of 600 eV or four k-points moved an element's in r²SCAN by under 1% on average. No larger cell was tried, and no second code has repeated a film.", "lab_check": "Against seven measured couplings of Zn, Ga and O in crystalline oxides and hydroxides, r²SCAN's median miss was 20%, which misses our bar of 15%, LAK's 20% and HSE06's 18%. r²SCAN's were 20 to 26% too small at three Ga, 43% at the one Zn, and up to 17% too large at three O. With semicore potentials, which we tried afterwards, its median miss was 18%. We found none at In or H, or in a film.", "series": "Quadrupole couplings: single H atoms in oxygen vacancies in amorphous Ga–Zn oxide (Ga:Zn = 2:1)", "cell": {"name": "cell 1, site 96, from a later search", "atoms_with_no_defect": "Ga48 Zn24 O96", "side_Å": 12.83, "film's_density_g/cm³": 5.08}, "charge": "−1", "hydrogen_is": "H on metal", "metals_about_the_vacant_site_in_the_perfect_film": "Ga2Zn", "atoms_within_4_Å_of_the_defect_or_described_below,_by_their_numbers_in_this_cell,_xyz_in_Å": "the vacant site: 0.05 1.49 0.39; H 167: 0.00 0.00 0.00; Ga 12: -0.55 0.85 1.48; Ga 17: -0.77 0.45 -1.40; Zn 53: -0.36 3.13 1.11; O 153: 0.92 0.63 -2.28; O 121: -1.82 -1.10 -1.49; O 76: -2.36 0.50 1.01; O 102: -0.20 -0.54 2.69; O 123: 2.73 -0.67 -0.07; O 79: 2.63 2.38 -0.41; O 158: 0.37 3.66 -1.48; O 103: -1.61 1.98 -1.93; O 119: 0.27 -2.84 0.60; Ga 3: 2.54 0.73 -1.30; Ga 37: 1.76 -2.34 -0.30; Ga 26: -2.71 -1.15 0.30; O 128: 2.04 1.90 2.78; Ga 44: 2.79 2.85 1.38; Ga 40: -0.43 -2.39 2.25; O 93: -1.44 4.47 0.29; O 165: 1.22 -2.54 -2.00; O 141: -0.23 3.84 2.93; Ga 25: -1.55 4.03 -1.52; O 97: -2.15 -2.54 1.29; Zn 70: 0.46 2.45 -3.08; Ga 4: 2.18 3.94 -1.51; Zn 50: -0.70 -2.66 -2.58; O 101: 2.14 4.58 1.33; Zn 48: -3.58 1.74 1.94", "about_this_form": ["A wider search in r²SCAN has since found a lower form at this site and charge.", "Its H is bonded as at charge +1, and metals nearby trap the two further electrons. Except in Ga-rich films with no In, such forms nearly always lie over their site's form at +1 in HSE06, even with the Fermi level at the conduction edge."], "nuclei": [{"nucleus": "²H of atom 167", "is": "an H on metal", "neighbours_(and_how_many_O_each_metal_has)": "Ga at 1.65 Å (3 O), Ga at 1.79 Å (2 O); nearest O at 2.54 and 2.60 Å", "C_Q_MHz": {"r²SCAN": 0.059, "LAK": 0.061, "HSE06": 0.061}, "η": {"r²SCAN": 0.52, "LAK": 0.52, "HSE06": 0.53}}, {"nucleus": "¹⁷O of atom 141", "is": "the most changed O within 4 Å", "neighbours_(and_how_many_O_each_metal_has)": "Ga at 1.86 Å (4 O), Zn at 1.96 Å (2 O), Zn at 1.98 Å (5 O)", "from_the_defect_Å": 3.47, "in_the_perfect_film": "Ga at 1.88 Å (4 O), Ga at 1.89 Å (4 O), Zn at 2.13 Å (5 O)", "moved_from_there_Å": 1.06, "in_the_perfect_film_in_r²SCAN": {"C_Q_MHz": -3.85, "η": 0.73}, "C_Q_MHz": {"r²SCAN": 4.02, "LAK": 3.88, "HSE06": 4.11}, "η": {"r²SCAN": 0.48, "LAK": 0.48, "HSE06": 0.49}}, {"nucleus": "⁷¹Ga of atom 17", "is": "the nearest metal to an H on metal", "neighbours": "O at 1.83, 1.87 and 1.91 Å; H at 1.65 Å; nearest metal Zn at 2.89 Å", "from_the_defect_Å": 1.65, "in_the_perfect_film": "O at 1.83, 1.86, 1.87 and 1.92 Å; nearest metal Zn at 2.77 Å", "moved_from_there_Å": 0.46, "in_the_perfect_film_in_r²SCAN": {"C_Q_MHz": 14.1, "η": 0.79}, "C_Q_MHz": {"r²SCAN": 25.9, "LAK": 26.0, "HSE06": 26.6}, "η": {"r²SCAN": 0.58, "LAK": 0.58, "HSE06": 0.59}}, {"nucleus": "⁷¹Ga of atom 12", "is": "a metal with a share of the trapped electrons", "neighbours": "O at 1.88 and 1.90 Å; H at 1.79 Å; nearest metal Zn at 2.32 Å", "from_the_defect_Å": 1.4, "in_the_perfect_film": "O at 1.85, 1.85, 1.86 and 1.89 Å; nearest metal Zn at 2.94 Å", "moved_from_there_Å": 0.65, "s_electrons_gained_in_r²SCAN": 0.19, "in_the_perfect_film_in_r²SCAN": {"C_Q_MHz": -9.3, "η": 0.72}, "C_Q_MHz": {"r²SCAN": -34.9, "LAK": -35.9, "HSE06": -36.5}, "η": {"r²SCAN": 0.72, "LAK": 0.7, "HSE06": 0.73}}, {"nucleus": "⁶⁷Zn of atom 53", "is": "a metal with a share of the trapped electrons", "neighbours": "O at 1.91 and 1.96 Å; nearest metal Ga at 2.32 Å", "from_the_defect_Å": 1.83, "in_the_perfect_film": "O at 1.95, 1.98, 2.01 and 2.08 Å; nearest metal Ga at 2.86 Å", "moved_from_there_Å": 0.86, "s_electrons_gained_in_r²SCAN": 0.15, "in_the_perfect_film_in_r²SCAN": {"C_Q_MHz": -10.8, "η": 0.39}, "C_Q_MHz": {"r²SCAN": 44.6, "LAK": 45.3, "HSE06": 45.3}, "η": {"r²SCAN": 0.52, "LAK": 0.53, "HSE06": 0.57}}], "other_atoms_within_4_Å": {"columns": "the atom (and its neighbours), its distance from the defect in Å, C_Q in MHz in the perfect film in r²SCAN, the same here in r²SCAN, LAK and HSE06, and η here in r²SCAN", "rows": ["O 153 (Ga2Zn2) 2.54 -2.94 -3.20 -3.08 -3.32 0.26", "O 121 (Ga2Zn2, was Ga2Zn) 2.60 4.28 3.37 3.25 3.47 0.53", "O 76 (Ga2Zn) 2.62 5.37 4.39 4.01 4.59 0.52", "O 102 (Ga3) 2.76 6.44 6.10 5.60 6.33 0.08", "O 123 (Ga3) 2.81 5.63 5.54 5.13 5.78 0.05", "O 79 (Ga3) 2.84 6.45 6.26 5.89 6.44 0.35", "O 158 (Ga2Zn, was Ga2Zn2) 2.88 3.67 -5.09 -4.83 -5.25 0.67", "O 103 (Ga2Zn2) 2.90 -3.94 -4.68 -4.47 -4.86 0.42", "O 119 (Ga2Zn) 2.92 5.20 5.35 5.07 5.46 0.68", "Ga 3 (4 O) 2.94 -5.9 -9.2 -9.2 -9.6 0.43", "Ga 37 (4 O) 2.95 17.2 20.5 20.6 21.4 0.63", "Ga 26 (4 O) 2.96 14.7 23.3 23.5 24.4 0.83", "O 128 (Ga2Zn) 3.13 4.11 4.16 3.93 4.27 0.19", "Ga 44 (4 O) 3.21 19.6 -14.7 -14.7 -15.3 0.58", "Ga 40 (5 O) 3.31 -14.0 -15.9 -16.1 -16.4 0.54", "O 93 (Ga2Zn) 3.33 5.51 5.44 5.03 5.64 0.63", "O 165 (Ga2Zn) 3.46 4.83 4.92 4.57 5.08 0.71", "Ga 25 (5 O) 3.56 8.2 14.7 14.7 15.0 0.65", "O 97 (Ga2Zn) 3.57 4.16 -4.19 -3.97 -4.32 0.95", "Zn 70 (5 O) 3.62 -16.5 -17.7 -18.0 -18.2 0.90", "Ga 4 (4 O) 3.76 20.2 -24.2 -24.3 -25.3 0.78", "Zn 50 (4 O, was 3 O) 3.77 46.0 -27.9 -28.2 -29.3 0.40", "O 101 (Ga3, was Ga2Zn) 3.85 3.70 3.96 -3.75 4.14 0.99", "Zn 48 (4 O) 3.96 14.2 14.4 14.6 14.6 0.69"]}, "run_times": ["r²SCAN ground state, with core levels and field gradients, in VASP, 2 runs (168 atoms): 358 to 550 s each on 16 vCPUs (AMD EPYC, Intel Xeon).", "LAK ground state, with core levels and field gradients, in VASP (168 atoms): 653 s on 16 vCPUs (AMD EPYC).", "HSE06 ground state, with core levels and field gradients, in VASP (168 atoms): 3,933 s on 16 vCPUs (AMD EPYC)."]}